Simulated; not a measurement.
{"fragment": "OSiO", "formula": "SiO2", "face": "Ir(111)", "about": "Part of a survey of atoms and small clusters of C, B, Si and P, some with N or O, which a precursor or co-reactant might leave in the thermal atomic layer deposition of Ir on itself. The slab was cut from the crystal at rev-vdW-DF2's lattice (a = 3.859 Å), and is 11.1 Å thick, with its lowest 67% of atoms held. In rev-vdW-DF2's tests of this slab with Cl, CO and an adatom, a finer k-mesh than the energies' moved an energy of adsorption by up to 0.02 eV (1.0%), a wider cell (where the site was the same) by 0.05 eV (2.3%), and more held layers by 0.06 eV (2.9%), where the percentages are of those energies' mean size.", "method": "Plane-wave PAW DFT. rev-vdW-DF2 made the structures and vibrations, from starts that learned potentials proposed, and r²SCAN+rVV10, optB88-vdW and RPBE are single points on those structures. optB88-vdW is close kin to rev-vdW-DF2, so their agreement shows little, and RPBE has no dispersion, so it binds large fragments too weakly. A star marks what is adsorbed. Each fragment is alone in its cell on a clean face, where a film that grows is crowded and rough. Energies are electronic, with no zero-point energy unless they say so. The slab is Ir96, with its lowest 64 atoms held, in a cell of 1.03 nm² by 27.5 Å, with a dipole correction. Its k-mesh is 2×2 shifted for structures and 3×3 shifted for energies, which are extrapolated from a Gaussian smearing of 0.2 eV. Each energy had a search for lower electronic states. rev-vdW-DF2's also tested for a magnet, and the other methods have spin only where it found one. Free molecules and solids were relaxed in rev-vdW-DF2 too, in cells and meshes of their own, and each method has one cutoff for them and the slab. Atoms count as bonded within 1.22 times the sum of their covalent radii plus 0.1 Å, and hollows of different stacking aren't told apart. Wavenumbers are with the slab held still, so by the reduced mass the stretch of a bond to one of its atoms is too low, by up to about half where that atom is much the lighter.", "search": "The learned potential PET-MAD relaxed 112 starts, which were made by docking it at random sites. It then tried 64 changes to the lowest. Another learned potential relaxed 144 more starts. DFT relaxed 4 of the proposed structures.", "known_errors": ["Against 9 binding energies of H, O and small molecules on Ru, Rh and Ir, derived from measurements, the mean absolute error was 0.33 eV (29% of the mean size) in rev-vdW-DF2, 0.49 (43%) in r²SCAN+rVV10, 0.33 (29%) in optB88-vdW and 0.29 (25%) in RPBE. In rev-vdW-DF2, all of them were too strong. RPBE's error is mostly that of NH₃ and two alkanes, which it binds too weakly or not at all. In rev-vdW-DF2, 7 differences between them of over 0.2 eV (0.61 on average) were 25% off, and 100% had the right sign. So rev-vdW-DF2 missed our pass mark (0.2 eV and 25%, with differences under 50% off and 85% right in sign). Trends between faces are barely tested. No measured case had a halogen, a precursor or a large ligand, or was on Mo or a compound.", "No measured case had B, Si, P, a bare cluster or a C–C scission, and the error in an energy of formation grows with each atom.", "A random 75 early fragments were searched again, about three times as hard and from another seed. In rev-vdW-DF2 that found a state over 0.1 eV lower (3% of a mean formation energy) in 6 of them, by at most 0.8 eV. The larger ones among them had had about 50 to 65 starts on PET-MAD, where later ones have 112."], "formation_energy_eV": {"reaction": "2 H2O(g) + SiH4(g) → OSiO* + 4 H2(g)", "rev-vdW-DF2": -1.4, "r²SCAN+rVV10": -1.63, "optB88-vdW": -1.45, "RPBE": -0.41, "range": "1.22 eV, 100% of their mean size (0.23 eV without RPBE)", "signs": "agree"}, "in_rev-vdW-DF2": {"bonded": "O to 1 Ir (×2); Si to 3 Ir", "bonds_to_the_slab_Å": {"O1–Ir(s)": [2.12], "Si2–Ir(s)": [2.33, 2.55, 2.55], "O3–Ir(s)": [2.12]}, "own_bonds_Å": {"O1–Si2": 1.62, "Si2–O3": 1.62}, "bader_charge_e": -0.15, "bader_charges_e": {"O1": -1.25, "Si2": 2.36, "O3": -1.25}, "work_function_eV": {"clean": 5.75, "with_it": 5.91}, "d_band_centre_of_the_bonded_atoms_when_clean_eV": -2.13, "largest_move_of_a_slab_atom_Å": 0.13, "wavenumbers_cm-1": "125 167 189 246 317 324 414 818 949", "poses_and_their_eV_above_it_on_the_structures_mesh": [["O to 1 Ir (×2); Si to 3 Ir", 0.0], ["O to 1 Ir (×2); Si to 3 Ir", 0.06], ["Si to 3 Ir; O to 1 Ir", 0.33], ["O to 1 Ir (×2); Si to 4 Ir", 0.37]], "structure_Å": "O1 0.00 0.00 2.17; Si2 0.02 -1.60 1.90; O3 1.39 -2.42 2.17; Ir(s) 0.15 0.17 0.07; Ir(s) -1.25 -2.32 0.08; Ir(s) 1.62 -2.35 0.07"}, "run_times": ["a search for a fragment's poses with the learned potential PET-MAD (99 atoms): 431 s on 16 vCPUs (AMD EPYC).", "relaxations with a learned potential, and not DFT (99 atoms): 15 s on one shared H100.", "rev-vdW-DF2 relaxation of a slab, 5 runs (96 to 99 atoms): 58 to 359 s each on 16 vCPUs (AMD EPYC, Intel Xeon).", "rev-vdW-DF2 single point on a slab, with a search for lower electronic states, 3 runs (96 to 99 atoms): 30 to 688 s each on 16 vCPUs (AMD EPYC).", "r²SCAN+rVV10 single point on a slab, with a search for lower electronic states, 2 runs (96 to 99 atoms): 206 to 364 s each on 16 vCPUs (AMD EPYC).", "optB88-vdW single point on a slab, with a search for lower electronic states, 2 runs (96 to 99 atoms): 52 to 139 s each on 16 vCPUs (AMD EPYC, Intel Xeon).", "RPBE single point on a slab, with a search for lower electronic states, 2 runs (96 to 99 atoms): 39 to 82 s each on 16 vCPUs (AMD EPYC).", "rev-vdW-DF2 force constants of an adsorbate by finite differences in the DFT code (99 atoms): 457 s on 16 vCPUs (AMD EPYC)."]}